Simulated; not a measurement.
{"formula": "C18H22MgO14", "space_group": "P-1", "property": "electric field gradients and quadrupole couplings", "method": {"name": "r²SCAN+rVV10", "program": "dft", "known_error": "In our tests on 74 crystals, 83 quadrupole couplings of various elements lay typically 10% from the measured ones, and within 25% four times in five, though small ones can be far off."}, "notes": ["The gradients are for atoms at rest. Vzz is the tensor's principal value of largest size. A coupling is the size of eQVzz/h, for the isotope's tabulated quadrupole moment Q (Stone, IAEA, INDC(NDS)-0833, 2021). A site's number counts its element's sites in the structure's order.", "Our tests had no ²H. Where water or a CH₃, NH₃ or NH₄ group turns, a measured coupling is an average, and can be far smaller.", "The remaining notes are on the crystal's structure and ground state.", "In a crystal of molecules, the gap in r²SCAN+rVV10 was typically 35 to 45% narrower than by G₀W₀ in our tests."], "caution": "Some of these results are doubtful; see the notes after them.", "values": {"sites": {"Mg": {"Vzz_1e21_V_per_m2": -0.78, "asymmetry": 0.65, "Vzz_axis": "at 12° to its shortest bond (to O)", "isotope": "25Mg", "quadrupole_coupling_size_MHz": 3.76, "highest_NQR_line_MHz": 1.05}, "H1": {"Vzz_1e21_V_per_m2": 2.94, "asymmetry": 0.04, "isotope": "2H", "quadrupole_coupling_size_MHz": 0.203, "highest_NQR_line_MHz": 0.154}, "H2": {"Vzz_1e21_V_per_m2": 2.82, "asymmetry": 0.04, "isotope": "2H", "quadrupole_coupling_size_MHz": 0.195, "highest_NQR_line_MHz": 0.148}, "H3": {"Vzz_1e21_V_per_m2": 2.63, "asymmetry": 0.07, "isotope": "2H", "quadrupole_coupling_size_MHz": 0.182, "highest_NQR_line_MHz": 0.14}, "H4": {"Vzz_1e21_V_per_m2": 2.81, "asymmetry": 0.08, "isotope": "2H", "quadrupole_coupling_size_MHz": 0.194, "highest_NQR_line_MHz": 0.149}, "H5": {"Vzz_1e21_V_per_m2": 3.42, "asymmetry": 0.12, "isotope": "2H", "quadrupole_coupling_size_MHz": 0.236, "highest_NQR_line_MHz": 0.184}, "H6": {"Vzz_1e21_V_per_m2": 3.14, "asymmetry": 0.11, "isotope": "2H", "quadrupole_coupling_size_MHz": 0.217, "highest_NQR_line_MHz": 0.168}, "H7": {"Vzz_1e21_V_per_m2": 2.08, "asymmetry": 0.19, "isotope": "2H", "quadrupole_coupling_size_MHz": 0.144, "highest_NQR_line_MHz": 0.114}, "H8": {"Vzz_1e21_V_per_m2": 3.6, "asymmetry": 0.11, "isotope": "2H", "quadrupole_coupling_size_MHz": 0.249, "highest_NQR_line_MHz": 0.194}, "H9": {"Vzz_1e21_V_per_m2": 2.62, "asymmetry": 0.07, "isotope": "2H", "quadrupole_coupling_size_MHz": 0.181, "highest_NQR_line_MHz": 0.139}, "H10": {"Vzz_1e21_V_per_m2": 3.71, "asymmetry": 0.08, "isotope": "2H", "quadrupole_coupling_size_MHz": 0.256, "highest_NQR_line_MHz": 0.197}, "H11": {"Vzz_1e21_V_per_m2": 2.93, "asymmetry": 0.08, "isotope": "2H", "quadrupole_coupling_size_MHz": 0.202, "highest_NQR_line_MHz": 0.156}, "C1": {"Vzz_1e21_V_per_m2": 3.45, "asymmetry": 0.09}, "C2": {"Vzz_1e21_V_per_m2": 1.66, "asymmetry": 0.78}, "C3": {"Vzz_1e21_V_per_m2": 3.93, "asymmetry": 0.33}, "C4": {"Vzz_1e21_V_per_m2": 3.54, "asymmetry": 0.1}, "C5": {"Vzz_1e21_V_per_m2": 2.19, "asymmetry": 0.35}, "C6": {"Vzz_1e21_V_per_m2": 3.66, "asymmetry": 0.81}, "C7": {"Vzz_1e21_V_per_m2": 4.24, "asymmetry": 0.12}, "C8": {"Vzz_1e21_V_per_m2": 1.93, "asymmetry": 0.32}, "C9": {"Vzz_1e21_V_per_m2": -3.81, "asymmetry": 0.06}, "O1": {"Vzz_1e21_V_per_m2": -12.1, "asymmetry": 0.69, "isotope": "17O", "quadrupole_coupling_size_MHz": 7.52, "highest_NQR_line_MHz": 2.09}, "O2": {"Vzz_1e21_V_per_m2": -12.1, "asymmetry": 0.67, "isotope": "17O", "quadrupole_coupling_size_MHz": 7.5, "highest_NQR_line_MHz": 2.1}, "O3": {"Vzz_1e21_V_per_m2": 12.3, "asymmetry": 0.13, "isotope": "17O", "quadrupole_coupling_size_MHz": 7.64, "highest_NQR_line_MHz": 2.28}, "O4": {"Vzz_1e21_V_per_m2": -12.8, "asymmetry": 0.88, "isotope": "17O", "quadrupole_coupling_size_MHz": 7.92, "highest_NQR_line_MHz": 2.14}, "O5": {"Vzz_1e21_V_per_m2": -13.1, "asymmetry": 0.83, "isotope": "17O", "quadrupole_coupling_size_MHz": 8.09, "highest_NQR_line_MHz": 2.2}, "O6": {"Vzz_1e21_V_per_m2": -12.6, "asymmetry": 0.48, "isotope": "17O", "quadrupole_coupling_size_MHz": 7.77, "highest_NQR_line_MHz": 2.24}, "O7": {"Vzz_1e21_V_per_m2": 17.2, "asymmetry": 0.71, "isotope": "17O", "quadrupole_coupling_size_MHz": 10.7, "highest_NQR_line_MHz": 2.96}}}, "structure": {"cell": {"a": 4.832, "b": 5.507, "c": 18.069, "alpha": 92.16, "beta": 93.29, "gamma": 94.36}, "sites": [["Mg", "1a", 0, 0, 0], ["H", "2i", 0.1434, 0.271, 0.678], ["H", "2i", 0.1608, 0.4249, 0.419], ["H", "2i", 0.1359, 0.6339, 0.7463], ["H", "2i", 0.1924, 0.7734, 0.2237], ["H", "2i", 0.2152, 0.7274, 0.1023], ["H", "2i", 0.2455, 0.3811, 0.0493], ["H", "2i", 0.3815, 0.8183, 0.484], ["H", "2i", 0.4339, 0.9587, 0.1016], ["H", "2i", 0.3872, 0.4919, 0.8026], ["H", "2i", 0.4464, 0.2852, 0.989], ["H", "2i", 0.494, 0.4761, 0.3225], ["C", "2i", 0.0032, 0.1087, 0.6793], ["C", "2i", 0.0156, 0.9255, 0.6242], ["C", "2i", 0.1075, 0.6942, 0.8631], ["C", "2i", 0.1673, 0.2833, 0.3759], ["C", "2i", 0.1828, 0.9164, 0.2662], ["C", "2i", 0.2252, 0.9605, 0.5689], ["C", "2i", 0.2768, 0.6576, 0.796], ["C", "2i", 0.3563, 0.3115, 0.3211], ["C", "2i", 0.3619, 0.1281, 0.2657], ["O", "2i", 0.1101, 0.4448, 0.134], ["O", "2i", 0.1951, 0.8586, 0.9109], ["O", "2i", 0.2253, 0.7826, 0.5186], ["O", "2i", 0.2543, 0.3123, -0.0017], ["O", "2i", 0.2937, 0.855, 0.0716], ["O", "2i", 0.3883, 0.1454, 0.571], ["O", "2i", 0.4678, 0.8642, 0.7913]], "relaxed_in": "r²SCAN+rVV10", "starting_structure": "a measured one from the Crystallography Open Database"}, "ground_state": {"method": "r²SCAN+rVV10", "program": "dft", "energy_above_hull_meV_per_atom": 151, "magnetic_order": "none"}, "notes_on_the_results": {"notes": ["Where the asymmetry is near 1, Vzz's sign and axis say little.", "The remaining notes are on the crystal's structure and ground state.", "Its volume ends 8% smaller than in the measured structure from which it began. The calculation leaves out thermal and zero-point expansion."]}, "run_times": {"this_property": ["r²SCAN+rVV10 single point with electric field gradients (55 atoms, 80 k-points): 32 s on 16 vCPUs (Intel Xeon)."]}}